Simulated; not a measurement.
{"series": "added HX (2.4 per nm², or 3/8 for each (1×1) cell of the unreconstructed face), on Si₀.₅Ge₀.₅(100)-(2×1), with one H on each dimer atom", "what_changes": "the halogen X", "about": "These values are gathered from the members' own records, and the series may have further members that aren't given here. A pair of members is compared in the methods that have both. The methods disagree on it if two put it in opposite orders, each by more than any stated margin, and it's otherwise too close to tell if one is within that margin. Signs are counted likewise. A percentage is null where the mean size is within the margin. Agreement between methods doesn't show that they're right.", "quantities": [{"quantity": "the mean energy of HX(g) → HX(surface, split or whole), in eV", "methods_and_checks": ["r²SCAN+rVV10, on the lowest structures that a search on learned potentials and DFT's relaxations found. A mean or a change counts from the starting surface. RPBE, rev-vdW-DF2 and HSE06 are single points on the r²SCAN+rVV10 structures and lattice, and of those only rev-vdW-DF2 has dispersion. The cell keeps the untreated lattice, so a modified layer can be strained. Energies have no zero-point, thermal or spin–orbit terms, and none is a barrier. Against measurements, r²SCAN+rVV10 overbound atoms on metals by a mean 12% of their bonds (28% for halogens), where RPBE erred by 5%, and its shifts of levels were off by 38%. Both missed our marks. No binding energy was checked on a semiconductor."], "members": [{"member": "F", "note": "Back bonds broken in the cell: 4. Added atoms that lie beneath a neighbour: 0. Atoms other than H, N, O, S and halogens that lie over 1.2 Å from the starting places that they best match: 1 Si (up to 4.9 Å; 1 lifted by over 1.5 Å, and at most 2.2). Still whole: 0 of the 3 HF. New bonds among the surface's own atoms: 1 Ge–Si.", "r²SCAN+rVV10": -1.43, "RPBE": -1.01, "rev-vdW-DF2": -1.28, "HSE06": -1.2}, {"member": "Cl", "note": "Back bonds broken in the cell: 4. Added atoms that lie beneath a neighbour: 0. Atoms other than H, N, O, S and halogens that lie over 1.2 Å from the starting places that they best match: 1 Si (up to 5.1 Å; 1 lifted by over 1.5 Å, and at most 2.2). Still whole: 0 of the 3 HCl. New bonds among the surface's own atoms: 1 Ge–Si.", "r²SCAN+rVV10": -0.99, "RPBE": -0.55, "rev-vdW-DF2": -0.9, "HSE06": -0.75}], "agreement": {"margin": 0.03, "all methods": {"on_each_member's_sign": {"agree": 2, "disagree": 0}, "on_each_pair's_order": {"agree": 1, "disagree": 0}}, "RPBE against r²SCAN+rVV10": {"on_each_member's_sign": {"agree": 2, "disagree": 0}, "on_each_pair's_order": {"agree": 1, "disagree": 0}, "mean_difference": 0.43, "mean_absolute_difference_as_percent_of_the_mean_size": 35.5, "mean_absolute_difference_in_changes_between_members_as_percent_of_their_mean_size": 4.5}, "rev-vdW-DF2 against r²SCAN+rVV10": {"on_each_member's_sign": {"agree": 2, "disagree": 0}, "on_each_pair's_order": {"agree": 1, "disagree": 0}, "mean_difference": 0.12, "mean_absolute_difference_as_percent_of_the_mean_size": 9.9, "mean_absolute_difference_in_changes_between_members_as_percent_of_their_mean_size": 13.6}, "HSE06 against r²SCAN+rVV10": {"on_each_member's_sign": {"agree": 2, "disagree": 0}, "on_each_pair's_order": {"agree": 1, "disagree": 0}, "mean_difference": 0.235, "mean_absolute_difference_as_percent_of_the_mean_size": 19.4, "mean_absolute_difference_in_changes_between_members_as_percent_of_their_mean_size": 2.3}}}, {"quantity": "the rise of the vacuum level over the slab's inside, in eV", "methods_and_checks": ["r²SCAN+rVV10, on the lowest structures that a search on learned potentials and DFT's relaxations found. A mean or a change counts from the starting surface. RPBE, rev-vdW-DF2 and HSE06 are single points on the r²SCAN+rVV10 structures and lattice, and of those only rev-vdW-DF2 has dispersion. The cell keeps the untreated lattice, so a modified layer can be strained. Energies have no zero-point, thermal or spin–orbit terms, and none is a barrier. Against measurements, r²SCAN+rVV10 overbound atoms on metals by a mean 12% of their bonds (28% for halogens), where RPBE erred by 5%, and its shifts of levels were off by 38%. Both missed our marks. No binding energy was checked on a semiconductor. A rebuilt layer's shift of levels depends on the structure that its search ended in, which all the methods share. In 76 such layers a second search moved it by a mean 22% (0.24 eV) in r²SCAN+rVV10, and by up to 2 eV, with a change of sign. It moved 78 plain overlayers' shifts by a mean 4%, and seven of those by 0.05 to 0.5 eV."], "members": [{"member": "F", "r²SCAN+rVV10": 0.42, "RPBE": 0.4, "rev-vdW-DF2": 0.41, "HSE06": 0.45}, {"member": "Cl", "r²SCAN+rVV10": 0.32, "RPBE": 0.32, "rev-vdW-DF2": 0.32, "HSE06": 0.36}], "agreement": {"margin": 0.03, "all methods": {"on_each_member's_sign": {"agree": 2, "disagree": 0}, "on_each_pair's_order": {"agree": 1, "disagree": 0}}, "RPBE against r²SCAN+rVV10": {"on_each_member's_sign": {"agree": 2, "disagree": 0}, "on_each_pair's_order": {"agree": 1, "disagree": 0}, "mean_difference": -0.01, "mean_absolute_difference_as_percent_of_the_mean_size": 2.7, "mean_absolute_difference_in_changes_between_members_as_percent_of_their_mean_size": 20.0}, "rev-vdW-DF2 against r²SCAN+rVV10": {"on_each_member's_sign": {"agree": 2, "disagree": 0}, "on_each_pair's_order": {"agree": 1, "disagree": 0}, "mean_difference": -0.005, "mean_absolute_difference_as_percent_of_the_mean_size": 1.4, "mean_absolute_difference_in_changes_between_members_as_percent_of_their_mean_size": 10.0}, "HSE06 against r²SCAN+rVV10": {"on_each_member's_sign": {"agree": 2, "disagree": 0}, "on_each_pair's_order": {"agree": 1, "disagree": 0}, "mean_difference": 0.035, "mean_absolute_difference_as_percent_of_the_mean_size": 9.5, "mean_absolute_difference_in_changes_between_members_as_percent_of_their_mean_size": 10.0}}}, {"quantity": "the energy to take off SiX₃(g), in eV", "methods_and_checks": ["r²SCAN+rVV10. Each value is one local removal from the lowest structure that a search found, with ligands from within 5 Å. What stays behind was only relaxed, so a value is an upper bound, and can jump by several eV between members with the atom that was within reach and how well its hole heals. All the methods share those structures, so their agreement doesn't make such a jump a trend in etching. None has been checked against a measurement. RPBE, rev-vdW-DF2 and HSE06 are single points on the r²SCAN+rVV10 structures and lattice, and of those only rev-vdW-DF2 has dispersion. The cell keeps the untreated lattice, so a modified layer can be strained. Energies have no zero-point, thermal or spin–orbit terms, and none is a barrier."], "members": [{"member": "F", "note": "Bonds cut: 1 Ge–Si. It had 3 of its 3 ligands already.", "r²SCAN+rVV10": 3.08, "RPBE": 2.55, "rev-vdW-DF2": 2.97, "HSE06": 2.92}, {"member": "Cl", "note": "Bonds cut: 1 Ge–Si. It had 3 of its 3 ligands already.", "r²SCAN+rVV10": 3.0, "RPBE": 2.18, "rev-vdW-DF2": 2.92, "HSE06": 2.66}], "agreement": {"margin": 0.03, "all methods": {"on_each_member's_sign": {"agree": 2, "disagree": 0}, "on_each_pair's_order": {"agree": 1, "disagree": 0}}, "RPBE against r²SCAN+rVV10": {"on_each_member's_sign": {"agree": 2, "disagree": 0}, "on_each_pair's_order": {"agree": 1, "disagree": 0}, "mean_difference": -0.675, "mean_absolute_difference_as_percent_of_the_mean_size": 22.2, "mean_absolute_difference_in_changes_between_members_as_percent_of_their_mean_size": 362.5}, "rev-vdW-DF2 against r²SCAN+rVV10": {"on_each_member's_sign": {"agree": 2, "disagree": 0}, "on_each_pair's_order": {"agree": 1, "disagree": 0}, "mean_difference": -0.095, "mean_absolute_difference_as_percent_of_the_mean_size": 3.1, "mean_absolute_difference_in_changes_between_members_as_percent_of_their_mean_size": 37.5}, "HSE06 against r²SCAN+rVV10": {"on_each_member's_sign": {"agree": 2, "disagree": 0}, "on_each_pair's_order": {"agree": 1, "disagree": 0}, "mean_difference": -0.25, "mean_absolute_difference_as_percent_of_the_mean_size": 8.2, "mean_absolute_difference_in_changes_between_members_as_percent_of_their_mean_size": 225.0}}}, {"quantity": "the energy to take off GeH₂(g), in eV", "methods_and_checks": ["r²SCAN+rVV10. Each value is one local removal from the lowest structure that a search found, with ligands from within 5 Å. What stays behind was only relaxed, so a value is an upper bound, and can jump by several eV between members with the atom that was within reach and how well its hole heals. All the methods share those structures, so their agreement doesn't make such a jump a trend in etching. None has been checked against a measurement. RPBE, rev-vdW-DF2 and HSE06 are single points on the r²SCAN+rVV10 structures and lattice, and of those only rev-vdW-DF2 has dispersion. The cell keeps the untreated lattice, so a modified layer can be strained. Energies have no zero-point, thermal or spin–orbit terms, and none is a barrier."], "members": [{"member": "F", "note": "Bonds cut: 2 Ge–Si. It had 2 of its 2 ligands already.", "r²SCAN+rVV10": 3.21, "RPBE": 2.08, "rev-vdW-DF2": 2.74, "HSE06": 2.83}, {"member": "Cl", "note": "Bonds cut: 2 Ge–Si. It had 2 of its 2 ligands already.", "r²SCAN+rVV10": 3.22, "RPBE": 2.05, "rev-vdW-DF2": 2.75, "HSE06": 2.82}], "agreement": {"margin": 0.03, "all methods": {"on_each_member's_sign": {"agree": 2, "disagree": 0}, "on_each_pair's_order": {"agree": 0, "disagree": 0, "too_close_to_tell": 1}}, "RPBE against r²SCAN+rVV10": {"on_each_member's_sign": {"agree": 2, "disagree": 0}, "on_each_pair's_order": {"agree": 0, "disagree": 0, "too_close_to_tell": 1}, "mean_difference": -1.15, "mean_absolute_difference_as_percent_of_the_mean_size": 35.8, "mean_absolute_difference_in_changes_between_members_as_percent_of_their_mean_size": null}, "rev-vdW-DF2 against r²SCAN+rVV10": {"on_each_member's_sign": {"agree": 2, "disagree": 0}, "on_each_pair's_order": {"agree": 0, "disagree": 0, "too_close_to_tell": 1}, "mean_difference": -0.47, "mean_absolute_difference_as_percent_of_the_mean_size": 14.6, "mean_absolute_difference_in_changes_between_members_as_percent_of_their_mean_size": null}, "HSE06 against r²SCAN+rVV10": {"on_each_member's_sign": {"agree": 2, "disagree": 0}, "on_each_pair's_order": {"agree": 0, "disagree": 0, "too_close_to_tell": 1}, "mean_difference": -0.39, "mean_absolute_difference_as_percent_of_the_mean_size": 12.1, "mean_absolute_difference_in_changes_between_members_as_percent_of_their_mean_size": null}}}]}